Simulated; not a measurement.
{"formula": "Co4ZnGe6", "space_group": "I-42m", "property": "relaxed structure and formation energy", "method": {"name": "r²SCAN", "program": "dft", "known_error": "On alloys and other crystals with few anions or none in our tests, it missed measured formation enthalpies by 0.05 eV per atom and volumes by 1.5% on average. Its competing phases and elements may have used any of our builds. Put on one zero, their energies agreed within 0.13 meV per atom in nine of ten, but about one magnetic run in fifty ended in another state."}, "notes": ["A learned potential took the relaxation's first steps, and DFT finished it. No distortion of lower symmetry was looked for, except any that an order of spins or orbitals brings, so the crystal may be unstable against one.", "The hull is built from a list of measured and predicted phases of these elements, in the same method. Most of those were relaxed by a learned potential and then loosely by DFT, which in a few left the potential's cell as it was.", "In our tests the cohesive energies of 22 transition metals missed by 0.4 eV per atom on average, and a compound carries its elements' errors in proportion.", "The states at the Fermi level are averaged over about 0.1 eV.", "A label such as Ge1 counts that element's sites, in the structure's order.", "The formation energy is relative to ferromagnetic fcc Co (lower in r²SCAN than its usual form), hcp Zn and diamond Ge.", "Our list of phases has no other structure of this formula, so none was compared.", "r²SCAN puts the magnetic metals Cr, Fe and Co too low in energy beside many of their compounds, so one that has been made can seem unstable, most of all where that element is among its competing phases. In our tests, the formation energies of CoSb, Co₂P, Zr₂Co, HfCo₂, FeGe, FeSi and Cr₃Si lay about 0.1 to 0.2 eV per atom above measured ones, but those of Pt's alloys with Cr or Fe (CrPt₃, FePt, FePt₃ and Fe₃Pt) lay about as far below."], "values": {"formation_energy_eV_per_atom": -0.027, "energy_above_hull_meV_per_atom": 52, "cohesive_energy_eV_per_atom": 4.0, "band_gap_eV": 0.0, "states_at_fermi_level_per_eV_per_atom": 0.23, "unenhanced_sommerfeld_coefficient_mJ_per_K2_per_mol_of_atoms": 0.54, "density_g_per_cm3": 7.73, "volume_Å3_per_atom": 14.38, "magnetic_order": "none", "dimensions_of_bonding": 3, "is_polar": false, "nearest_neighbours_Å": {"Co–Ge": 2.28, "Co–Zn": 2.77}, "neighbours": {"Co": "6 Ge at 2.28 to 2.48 Å, 2 Co at 2.61 Å and 1 Zn at 2.77 Å", "Zn": "4 Co at 2.77 Å and 8 Ge (4 at 2.86 and 4 at 3.03 Å)", "Ge1": "4 Co at 2.31 Å, 4 Ge at 2.91 Å and 2 Zn at 3.03 Å", "Ge2": "4 Co (1 at 2.28, 2 at 2.39 and 1 at 2.48 Å), 1 Ge at 2.72 Å and 1 Zn at 2.86 Å"}, "lowest_mixture_of_other_formulas": [{"formula": "CoGe", "space_group": "Pnma", "share_of_atoms": 0.694, "formation_energy_eV_per_atom": -0.104, "structure_is_by_analogy": true}, {"formula": "Ge", "share_of_atoms": 0.198}, {"formula": "Co2Zn11", "space_group": "I-43m", "share_of_atoms": 0.107, "formation_energy_eV_per_atom": -0.065, "structure_is_from": "the Materials Project"}], "energy_above_that_mixture_meV_per_atom": 52}, "structure": {"cell": {"a": 6.054, "c": 8.632}, "sites": [["Co", "8i", 0.186, 0.186, 0.4232], ["Zn", "2a", 0, 0, 0], ["Ge", "4c", 0, 0.5, 0], ["Ge", "8i", 0.1591, 0.1591, 0.7091]], "relaxed_in": "r²SCAN", "before_relaxation": {"source": "a guess, made by putting other elements into another crystal's structure, and relaxing or resizing it with learned potentials", "space_group": "I-42m", "cell": {"a": 6.071, "c": 8.608}, "sites": [["Co", "8i", 0.1883, 0.1883, 0.4245], ["Zn", "2a", 0, 0, 0], ["Ge", "4c", 0, 0.5, 0], ["Ge", "8i", 0.1584, 0.1584, 0.7079]]}}, "notes_on_the_results": {"notes": ["The relaxed crystal is itself among the listed phases, one built by analogy with a form of MgCo₄Ge₆.", "No lower state came from starting with parallel or opposed spins."]}, "run_times": {"relaxation_and_ground_state": ["The learned potential PET-OMat, first guess at the structure, which DFT may not use (11 atoms): 14 s on 4 vCPUs (AMD EPYC).", "r²SCAN single point, 7 runs (11 atoms): from 11 s (6×6×6 k-mesh, light settings) to 31 s (200 k-points, spin-polarised, light settings) on 4 vCPUs (AMD EPYC), summing to 2.4 min.", "r²SCAN single point, 4 runs (spin-polarised, light settings): from 12 s (22 atoms, 100 k-points) to 16 s (22 atoms, 108 k-points) on 16 vCPUs (AMD EPYC), summing to 57 s.", "r²SCAN relaxation (11 atoms, 6×6×6 k-mesh, 6 steps): 25 s on 4 vCPUs (AMD EPYC).", "r²SCAN single point with band energies (11 atoms, 7×7×7 k-mesh, bands at 145 k-points): 10 s on 16 vCPUs (AMD EPYC).", "Together these used 30 vCPU-minutes."]}}